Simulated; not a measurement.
{"formula": "VOs", "space_group": "Pm-3m", "property": "Mössbauer parameters", "of": {"nucleus": "189Os"}, "method": {"name": "r²SCAN", "program": "dft", "known_error": "In our tests its isomer shifts missed 5 measured ones by 0.18 mm/s on average, of a range of 5.3."}, "notes": ["The parameters are for atoms at rest. They are calculated with harder PAW data than usual. Velocities are for the γ ray of 36.2 keV.", "The hyperfine field rests on the calculated magnetic order, leaves out its orbital and dipolar parts, which can be as large, and isn't given as a value. It has hardly been tested at this nucleus, and may be several times off.", "The isomer shift is against a source of ¹⁸⁹Ir, from the density at the nucleus by a straight line that is fitted to the measured shifts of 5 sites. So few sites, none of them in an alloy, make the known error itself unsure, and three of them are complex ions, which we calculated in salts of our own choice.", "The values leave out spin–orbit coupling.", "The remaining notes are on the crystal's structure and ground state.", "r²SCAN can give a metal moments that are too large, or that the real one lacks, and can choose the wrong order."], "values": {"sites": {"Os": {"isomer_shift_mm_per_s": -1.07, "quadrupole_coupling_mm_per_s": 0, "contact_hyperfine_field_T": null}}}, "structure": {"cell": {"a": 3.009}, "sites": [["V", "1a", 0, 0, 0], ["Os", "1b", 0.5, 0.5, 0.5]], "relaxed_in": "r²SCAN", "starting_structure": "a calculated one from the Materials Project"}, "ground_state": {"method": "r²SCAN", "program": "dft", "energy_above_hull_meV_per_atom": 13, "magnetic_order": "ferromagnetic"}, "notes_on_the_results": {"notes": ["At Os the calculation gives a contact hyperfine field of −30.5 T, counted as positive along the crystal's net spin moment.", "By Löwdin's projections, Os's d orbitals hold 7.01 electrons. These counts move charge from anions to cations, so they compare only between sites with like neighbours, and to about 0.03 electron."]}, "run_times": {"this_property": ["r²SCAN single point with electric field gradients, 2 runs (2 atoms, spin-polarised, 800 eV cutoff): 33 s (13,718 k-points) and 68 s (35,152 k-points) on 4 vCPUs (AMD EPYC).", "r²SCAN single point (2 atoms, 8,788 k-points, spin-polarised): 17 s on 4 vCPUs (AMD EPYC).", "Together these used 7.9 vCPU-minutes."]}}